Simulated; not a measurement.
{"series": "dissociative adsorption, as the crystal changes (reaction: SnH₄(g) → SnH₃* + H*; face: (001)-2×1; cover of the other sites: H; site: the two atoms of one dimer)", "what_changes": "the crystal", "about": "These values are gathered from the members' own records, and the series may have further members that aren't given here. A pair of members is compared in the methods that have both. The methods disagree on it if two put it in opposite orders, each by more than any stated margin, and it's otherwise too close to tell if one is within that margin. Signs are counted likewise. A percentage is null where the mean size is within the margin. Agreement between methods doesn't show that they're right.", "quantities": [{"quantity": "the barrier from the lowest earlier minimum on the surface to the saddle, in eV", "methods_and_checks": ["Plane-wave PAW DFT on slabs in the DFT code, with no zero-point terms. A learned potential proposed the structures, r²SCAN+rVV10 converged them, and any other method is a single point on those. This sort of step missed our check against measurements. Against 3 measured activation energies of hydrides' and HCl's sticking on Si(001) and Ge(001), with zero-point terms added and the lowest of our mechanisms for each, r²SCAN+rVV10 was off by 0.33 eV on average (98% of their mean size), and too low in each. On the same structures the error was 0.26 eV (77%) in HSE06-D3(BJ), 0.21 eV (62%) in rev-vdW-DF2, 0.19 eV (57%) in RPBE. An apparent activation energy of sticking is only a rough measure of the saddle's energy from the gas. RPBE has no dispersion term, so can put a state that dispersion binds, as it does a large adsorbed molecule, far too high. The methods' agreement is therefore also counted without it. A value “on a cluster” is a hybrid's on the slab, corrected to the named method on a cluster that is cut from it, and so isn't independent of that hybrid's."], "members": [{"member": "Ge, at the two atoms of one dimer (bare Ge and bare Ge)", "r²SCAN+rVV10": 0.2, "HSE06-D3(BJ)": 0.27, "rev-vdW-DF2": 0.27, "RPBE": 0.04, "ωB97M-V on a cluster": 0.37}, {"member": "Si, at the two atoms of one dimer (bare Si and bare Si)", "note": "Its own record lists a doubt.", "r²SCAN+rVV10": 0.0, "CCSD(T) on a cluster": 0.02, "HSE06-D3(BJ)": 0.0, "rev-vdW-DF2": 0.02, "RPBE": 0.02, "ωB97M-V on a cluster": 0.02}], "agreement": {"margin": 0.03, "all methods but RPBE and ωB97M-V on a cluster and CCSD(T) on a cluster": {"on_each_member's_sign": {"agree": 1, "disagree": 0, "too_close_to_tell": 1}, "on_each_pair's_order": {"agree": 1, "disagree": 0}}, "all methods": {"on_each_member's_sign": {"agree": 1, "disagree": 0, "too_close_to_tell": 1}, "on_each_pair's_order": {"agree": 0, "disagree": 0, "too_close_to_tell": 1}}, "HSE06-D3(BJ) against r²SCAN+rVV10": {"on_each_member's_sign": {"agree": 1, "disagree": 0, "too_close_to_tell": 1}, "on_each_pair's_order": {"agree": 1, "disagree": 0}, "mean_difference": 0.035, "mean_absolute_difference_as_percent_of_the_mean_size": 35.0, "mean_absolute_difference_in_changes_between_members_as_percent_of_their_mean_size": 35.0}, "rev-vdW-DF2 against r²SCAN+rVV10": {"on_each_member's_sign": {"agree": 1, "disagree": 0, "too_close_to_tell": 1}, "on_each_pair's_order": {"agree": 1, "disagree": 0}, "mean_difference": 0.045, "mean_absolute_difference_as_percent_of_the_mean_size": 45.0, "mean_absolute_difference_in_changes_between_members_as_percent_of_their_mean_size": 25.0}, "RPBE against r²SCAN+rVV10": {"on_each_member's_sign": {"agree": 1, "disagree": 0, "too_close_to_tell": 1}, "on_each_pair's_order": {"agree": 0, "disagree": 0, "too_close_to_tell": 1}, "mean_difference": -0.07, "mean_absolute_difference_as_percent_of_the_mean_size": 90.0, "mean_absolute_difference_in_changes_between_members_as_percent_of_their_mean_size": 90.0}, "ωB97M-V on a cluster against r²SCAN+rVV10": {"on_each_member's_sign": {"agree": 1, "disagree": 0, "too_close_to_tell": 1}, "on_each_pair's_order": {"agree": 1, "disagree": 0}, "mean_difference": 0.095, "mean_absolute_difference_as_percent_of_the_mean_size": 95.0, "mean_absolute_difference_in_changes_between_members_as_percent_of_their_mean_size": 75.0}}}, {"quantity": "the largest rise on the whole way from the reactants to the products, any desorption included, in eV", "methods_and_checks": ["Plane-wave PAW DFT on slabs in the DFT code, with no zero-point terms. A learned potential proposed the structures, r²SCAN+rVV10 converged them, and any other method is a single point on those. This sort of step missed our check against measurements. Against 3 measured activation energies of hydrides' and HCl's sticking on Si(001) and Ge(001), with zero-point terms added and the lowest of our mechanisms for each, r²SCAN+rVV10 was off by 0.33 eV on average (98% of their mean size), and too low in each. On the same structures the error was 0.26 eV (77%) in HSE06-D3(BJ), 0.21 eV (62%) in rev-vdW-DF2, 0.19 eV (57%) in RPBE. An apparent activation energy of sticking is only a rough measure of the saddle's energy from the gas. RPBE has no dispersion term, so can put a state that dispersion binds, as it does a large adsorbed molecule, far too high. The methods' agreement is therefore also counted without it. A value “on a cluster” is a hybrid's on the slab, corrected to the named method on a cluster that is cut from it, and so isn't independent of that hybrid's."], "members": [{"member": "Ge, at the two atoms of one dimer (bare Ge and bare Ge)", "r²SCAN+rVV10": 0.2, "HSE06-D3(BJ)": 0.27, "rev-vdW-DF2": 0.27, "RPBE": 0.2, "ωB97M-V on a cluster": 0.37}, {"member": "Si, at the two atoms of one dimer (bare Si and bare Si)", "note": "Its own record lists a doubt.", "r²SCAN+rVV10": 0.0, "CCSD(T) on a cluster": 0.02, "HSE06-D3(BJ)": 0.0, "rev-vdW-DF2": 0.02, "RPBE": 0.02, "ωB97M-V on a cluster": 0.02}], "agreement": {"margin": 0.03, "all methods but RPBE and ωB97M-V on a cluster and CCSD(T) on a cluster": {"on_each_member's_sign": {"agree": 1, "disagree": 0, "too_close_to_tell": 1}, "on_each_pair's_order": {"agree": 1, "disagree": 0}}, "all methods": {"on_each_member's_sign": {"agree": 1, "disagree": 0, "too_close_to_tell": 1}, "on_each_pair's_order": {"agree": 1, "disagree": 0}}, "HSE06-D3(BJ) against r²SCAN+rVV10": {"on_each_member's_sign": {"agree": 1, "disagree": 0, "too_close_to_tell": 1}, "on_each_pair's_order": {"agree": 1, "disagree": 0}, "mean_difference": 0.035, "mean_absolute_difference_as_percent_of_the_mean_size": 35.0, "mean_absolute_difference_in_changes_between_members_as_percent_of_their_mean_size": 35.0}, "rev-vdW-DF2 against r²SCAN+rVV10": {"on_each_member's_sign": {"agree": 1, "disagree": 0, "too_close_to_tell": 1}, "on_each_pair's_order": {"agree": 1, "disagree": 0}, "mean_difference": 0.045, "mean_absolute_difference_as_percent_of_the_mean_size": 45.0, "mean_absolute_difference_in_changes_between_members_as_percent_of_their_mean_size": 25.0}, "RPBE against r²SCAN+rVV10": {"on_each_member's_sign": {"agree": 1, "disagree": 0, "too_close_to_tell": 1}, "on_each_pair's_order": {"agree": 1, "disagree": 0}, "mean_difference": 0.01, "mean_absolute_difference_as_percent_of_the_mean_size": 10.0, "mean_absolute_difference_in_changes_between_members_as_percent_of_their_mean_size": 10.0}, "ωB97M-V on a cluster against r²SCAN+rVV10": {"on_each_member's_sign": {"agree": 1, "disagree": 0, "too_close_to_tell": 1}, "on_each_pair's_order": {"agree": 1, "disagree": 0}, "mean_difference": 0.095, "mean_absolute_difference_as_percent_of_the_mean_size": 95.0, "mean_absolute_difference_in_changes_between_members_as_percent_of_their_mean_size": 75.0}}}, {"quantity": "the saddle's energy from the gas, in eV", "methods_and_checks": ["Plane-wave PAW DFT on slabs in the DFT code, with no zero-point terms. A learned potential proposed the structures, r²SCAN+rVV10 converged them, and any other method is a single point on those. This sort of step missed our check against measurements. Against 3 measured activation energies of hydrides' and HCl's sticking on Si(001) and Ge(001), with zero-point terms added and the lowest of our mechanisms for each, r²SCAN+rVV10 was off by 0.33 eV on average (98% of their mean size), and too low in each. On the same structures the error was 0.26 eV (77%) in HSE06-D3(BJ), 0.21 eV (62%) in rev-vdW-DF2, 0.19 eV (57%) in RPBE. An apparent activation energy of sticking is only a rough measure of the saddle's energy from the gas. RPBE has no dispersion term, so can put a state that dispersion binds, as it does a large adsorbed molecule, far too high. The methods' agreement is therefore also counted without it. A value “on a cluster” is a hybrid's on the slab, corrected to the named method on a cluster that is cut from it, and so isn't independent of that hybrid's."], "members": [{"member": "Ge, at the two atoms of one dimer (bare Ge and bare Ge)", "r²SCAN+rVV10": -0.36, "HSE06-D3(BJ)": -0.42, "rev-vdW-DF2": -0.18, "RPBE": 0.2, "ωB97M-V on a cluster": -0.27}, {"member": "Si, at the two atoms of one dimer (bare Si and bare Si)", "note": "Its own record lists a doubt.", "r²SCAN+rVV10": -0.55, "CCSD(T) on a cluster": -0.5, "HSE06-D3(BJ)": -0.68, "rev-vdW-DF2": -0.46, "RPBE": -0.08, "ωB97M-V on a cluster": -0.58}], "agreement": {"margin": 0.03, "all methods but RPBE and ωB97M-V on a cluster and CCSD(T) on a cluster": {"on_each_member's_sign": {"agree": 2, "disagree": 0}, "on_each_pair's_order": {"agree": 1, "disagree": 0}}, "all methods": {"on_each_member's_sign": {"agree": 1, "disagree": 1}, "on_each_pair's_order": {"agree": 1, "disagree": 0}}, "HSE06-D3(BJ) against r²SCAN+rVV10": {"on_each_member's_sign": {"agree": 2, "disagree": 0}, "on_each_pair's_order": {"agree": 1, "disagree": 0}, "mean_difference": -0.095, "mean_absolute_difference_as_percent_of_the_mean_size": 20.9, "mean_absolute_difference_in_changes_between_members_as_percent_of_their_mean_size": 36.8}, "rev-vdW-DF2 against r²SCAN+rVV10": {"on_each_member's_sign": {"agree": 2, "disagree": 0}, "on_each_pair's_order": {"agree": 1, "disagree": 0}, "mean_difference": 0.135, "mean_absolute_difference_as_percent_of_the_mean_size": 29.7, "mean_absolute_difference_in_changes_between_members_as_percent_of_their_mean_size": 47.4}, "RPBE against r²SCAN+rVV10": {"on_each_member's_sign": {"agree": 1, "disagree": 1}, "on_each_pair's_order": {"agree": 1, "disagree": 0}, "mean_difference": 0.515, "mean_absolute_difference_as_percent_of_the_mean_size": 113.2, "mean_absolute_difference_in_changes_between_members_as_percent_of_their_mean_size": 47.4}, "ωB97M-V on a cluster against r²SCAN+rVV10": {"on_each_member's_sign": {"agree": 2, "disagree": 0}, "on_each_pair's_order": {"agree": 1, "disagree": 0}, "mean_difference": 0.03, "mean_absolute_difference_as_percent_of_the_mean_size": 13.2, "mean_absolute_difference_in_changes_between_members_as_percent_of_their_mean_size": 63.2}}}, {"quantity": "the adsorption energy, in eV", "methods_and_checks": ["Plane-wave PAW DFT on slabs in the DFT code, with no zero-point terms. A learned potential proposed the structures, r²SCAN+rVV10 converged them, and any other method is a single point on those. This sort of step missed our check against measurements. Against 3 measured activation energies of hydrides' and HCl's sticking on Si(001) and Ge(001), with zero-point terms added and the lowest of our mechanisms for each, r²SCAN+rVV10 was off by 0.33 eV on average (98% of their mean size), and too low in each. On the same structures the error was 0.26 eV (77%) in HSE06-D3(BJ), 0.21 eV (62%) in rev-vdW-DF2, 0.19 eV (57%) in RPBE. An apparent activation energy of sticking is only a rough measure of the saddle's energy from the gas. RPBE has no dispersion term, so can put a state that dispersion binds, as it does a large adsorbed molecule, far too high. The methods' agreement is therefore also counted without it. A value “on a cluster” is a hybrid's on the slab, corrected to the named method on a cluster that is cut from it, and so isn't independent of that hybrid's."], "members": [{"member": "Ge, at the two atoms of one dimer (bare Ge and bare Ge)", "r²SCAN+rVV10": -0.56, "HSE06-D3(BJ)": -0.69, "rev-vdW-DF2": -0.45, "RPBE": 0.16, "ωB97M-V on a cluster": -0.64}, {"member": "Si, at the two atoms of one dimer (bare Si and bare Si)", "note": "Its own record lists a doubt.", "r²SCAN+rVV10": -0.55, "CCSD(T) on a cluster": -0.52, "HSE06-D3(BJ)": -0.68, "rev-vdW-DF2": -0.49, "RPBE": -0.1, "ωB97M-V on a cluster": -0.6}], "agreement": {"margin": 0.03, "all methods but RPBE and ωB97M-V on a cluster and CCSD(T) on a cluster": {"on_each_member's_sign": {"agree": 2, "disagree": 0}, "on_each_pair's_order": {"agree": 0, "disagree": 0, "too_close_to_tell": 1}}, "all methods": {"on_each_member's_sign": {"agree": 1, "disagree": 1}, "on_each_pair's_order": {"agree": 0, "disagree": 1}}, "HSE06-D3(BJ) against r²SCAN+rVV10": {"on_each_member's_sign": {"agree": 2, "disagree": 0}, "on_each_pair's_order": {"agree": 0, "disagree": 0, "too_close_to_tell": 1}, "mean_difference": -0.13, "mean_absolute_difference_as_percent_of_the_mean_size": 23.4, "mean_absolute_difference_in_changes_between_members_as_percent_of_their_mean_size": null}, "rev-vdW-DF2 against r²SCAN+rVV10": {"on_each_member's_sign": {"agree": 2, "disagree": 0}, "on_each_pair's_order": {"agree": 0, "disagree": 0, "too_close_to_tell": 1}, "mean_difference": 0.085, "mean_absolute_difference_as_percent_of_the_mean_size": 15.3, "mean_absolute_difference_in_changes_between_members_as_percent_of_their_mean_size": null}, "RPBE against r²SCAN+rVV10": {"on_each_member's_sign": {"agree": 1, "disagree": 1}, "on_each_pair's_order": {"agree": 0, "disagree": 0, "too_close_to_tell": 1}, "mean_difference": 0.585, "mean_absolute_difference_as_percent_of_the_mean_size": 105.4, "mean_absolute_difference_in_changes_between_members_as_percent_of_their_mean_size": null}, "ωB97M-V on a cluster against r²SCAN+rVV10": {"on_each_member's_sign": {"agree": 2, "disagree": 0}, "on_each_pair's_order": {"agree": 0, "disagree": 0, "too_close_to_tell": 1}, "mean_difference": -0.065, "mean_absolute_difference_as_percent_of_the_mean_size": 11.7, "mean_absolute_difference_in_changes_between_members_as_percent_of_their_mean_size": null}}}, {"quantity": "the reaction energy, in eV", "methods_and_checks": ["Plane-wave PAW DFT on slabs in the DFT code, with no zero-point terms. A learned potential proposed the structures, r²SCAN+rVV10 converged them, and any other method is a single point on those. This sort of step missed our check against measurements. Against 3 measured activation energies of hydrides' and HCl's sticking on Si(001) and Ge(001), with zero-point terms added and the lowest of our mechanisms for each, r²SCAN+rVV10 was off by 0.33 eV on average (98% of their mean size), and too low in each. On the same structures the error was 0.26 eV (77%) in HSE06-D3(BJ), 0.21 eV (62%) in rev-vdW-DF2, 0.19 eV (57%) in RPBE. An apparent activation energy of sticking is only a rough measure of the saddle's energy from the gas. RPBE has no dispersion term, so can put a state that dispersion binds, as it does a large adsorbed molecule, far too high. The methods' agreement is therefore also counted without it. A value “on a cluster” is a hybrid's on the slab, corrected to the named method on a cluster that is cut from it, and so isn't independent of that hybrid's."], "members": [{"member": "Ge, at the two atoms of one dimer (bare Ge and bare Ge)", "r²SCAN+rVV10": -2.06, "HSE06-D3(BJ)": -2.18, "rev-vdW-DF2": -1.67, "RPBE": -1.28, "ωB97M-V on a cluster": -2.17}, {"member": "Si, at the two atoms of one dimer (bare Si and bare Si)", "note": "Its own record lists a doubt.", "r²SCAN+rVV10": -2.71, "CCSD(T) on a cluster": -2.76, "HSE06-D3(BJ)": -2.82, "rev-vdW-DF2": -2.48, "RPBE": -2.07, "ωB97M-V on a cluster": -2.79}], "agreement": {"margin": 0.03, "all methods but RPBE and ωB97M-V on a cluster and CCSD(T) on a cluster": {"on_each_member's_sign": {"agree": 2, "disagree": 0}, "on_each_pair's_order": {"agree": 1, "disagree": 0}}, "all methods": {"on_each_member's_sign": {"agree": 2, "disagree": 0}, "on_each_pair's_order": {"agree": 1, "disagree": 0}}, "HSE06-D3(BJ) against r²SCAN+rVV10": {"on_each_member's_sign": {"agree": 2, "disagree": 0}, "on_each_pair's_order": {"agree": 1, "disagree": 0}, "mean_difference": -0.115, "mean_absolute_difference_as_percent_of_the_mean_size": 4.8, "mean_absolute_difference_in_changes_between_members_as_percent_of_their_mean_size": 1.5}, "rev-vdW-DF2 against r²SCAN+rVV10": {"on_each_member's_sign": {"agree": 2, "disagree": 0}, "on_each_pair's_order": {"agree": 1, "disagree": 0}, "mean_difference": 0.31, "mean_absolute_difference_as_percent_of_the_mean_size": 13.0, "mean_absolute_difference_in_changes_between_members_as_percent_of_their_mean_size": 24.6}, "RPBE against r²SCAN+rVV10": {"on_each_member's_sign": {"agree": 2, "disagree": 0}, "on_each_pair's_order": {"agree": 1, "disagree": 0}, "mean_difference": 0.71, "mean_absolute_difference_as_percent_of_the_mean_size": 29.8, "mean_absolute_difference_in_changes_between_members_as_percent_of_their_mean_size": 21.5}, "ωB97M-V on a cluster against r²SCAN+rVV10": {"on_each_member's_sign": {"agree": 2, "disagree": 0}, "on_each_pair's_order": {"agree": 1, "disagree": 0}, "mean_difference": -0.095, "mean_absolute_difference_as_percent_of_the_mean_size": 4.0, "mean_absolute_difference_in_changes_between_members_as_percent_of_their_mean_size": 4.6}}}]}